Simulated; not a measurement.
{"formula": "RhCu", "space_group": "Pmmn", "property": "band gap", "method": {"name": "HSE06, without phonons or spin–orbit coupling", "program": "dft", "known_error": "In our tests HSE06 closed several narrow gaps, of up to 0.3 eV, and an optical one of 0.75 eV. A zero can also be false where the real crystal has a lower symmetry."}, "caution": "The crystal's structure or ground state is in some doubt; see the notes after the results.", "structure": {"origin_choice": 2, "cell": {"a": 2.647, "b": 4.311, "c": 4.497}, "sites": [["Rh", "2a", 0.25, 0.25, 0.0755], ["Cu", "2b", 0.25, 0.75, 0.4271]], "relaxed_in": "r²SCAN", "starting_structure": "a calculated one from the Alexandria database"}, "values": {"band_gap_eV": 0.0}, "ground_state": {"method": "r²SCAN", "program": "dft", "energy_above_hull_meV_per_atom": 62, "band_gap_eV": 0.0, "magnetic_order": "none"}, "notes_on_the_results": {"notes": ["The remaining notes are on the crystal's structure and ground state.", "Another structure of this formula, one from Alexandria in space group P4/nmm, lies 27 meV per atom below the crystal."]}, "run_times": {"this_property": ["HSE06 single point with band energies (4 atoms, 350 k-points, bands at 9 k-points): 9 s on 16 vCPUs (AMD EPYC)."]}}